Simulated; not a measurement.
{"formula": "YSc3O6", "space_group": "Ia-3", "property": "point defect", "of": {"defect": "Cl on O's site"}, "method": {"name": "HSE06 supercell at one k-point, with the atoms relaxed from where r²SCAN left them after a search in PBEsol, and corrected for its size, with r²SCAN's changes of energy in a larger supercell of 160 atoms", "program": "VASP 6.6.1, with our DFT code for the band gap and the permittivities, and pydefect 0.10.1 for the correction", "known_error": "Twenty donors' levels were 0.13 eV from measured ones on average, but the eight deeper than 0.1 eV were 0.3 off and the worst 1.2; those tests had no larger supercell and no relaxation in the hybrid."}, "notes": ["Only the nearest neighbours are listed, so longer bonds may be left out.", "The remaining notes are on the crystal's structure and ground state.", "The gap in r²SCAN is typically 20 to 30% too narrow, by our tests."], "caution": "Some of these results are doubtful; see the notes after them.", "structure": {"cell": {"a": 10.032}, "sites": [["Y", "8a", 0, 0, 0], ["Sc", "24d", 0.2804, 0, 0.25], ["O", "48e", 0.1022, 0.1484, 0.6318]], "relaxed_in": "r²SCAN", "starting_structure": "an ordered model of a disordered alloy, made by putting other elements into a structure from the Materials Project or the Crystallography Open Database and relaxing it with the learned potential PET-OMat"}, "values": {"host_band_gap_eV": 5.43, "stable_charges": [1, 0], "further_charges_may_be_stable": true, "transition_levels": [{"charges": "+1/0", "above_valence_band_eV": 4.86, "below_conduction_band_eV": 0.57}], "capture_of_a_carrier": {"charge_before": 0, "captures": "hole", "zero_phonon_line_eV": 4.86, "relaxation_energy_eV": 1.17, "mean_phonon_energy_meV": 59, "huang_rhys_factor": 19.7, "classical_barrier_to_nonradiative_capture_eV": 2.93, "emission_peak_if_radiative_eV": 3.7, "emission_width_at_300_K_eV": 0.68}}, "ground_state": {"method": "r²SCAN", "program": "our DFT code", "energy_above_hull_meV_per_atom": 33, "magnetic_order": "none"}, "notes_on_the_results": {"notes": ["Charges from +1 to −1 were calculated, in a supercell of 80 atoms whose images lie 10.0 Å apart. There, at one mean-value k-point, away from Γ, VASP relaxed 14 defect structures with PBEsol, and then, with r²SCAN, the best at each charge that the defect held. A relaxation stops, often at its first step in the second functional, once it is predicted to gain under 4 meV more in the first or 8 meV in the second, and that gain is counted. One that runs out of steps may have up to 50 meV left. The size correction (after Kumagai and Oba) uses a static permittivity of 17.1.", "VASP then relaxed the perfect cell and two of the defect's structures in HSE06, on the same lattice. The perfect cell's atoms moved by up to 0.01 Å, which gained 0.01 eV, and the defect's structures were given the same moves beforehand. The valence-band top is the perfect cell's highest level, moved by r²SCAN's step from its k-point to the true top. The gap of 5.43 eV is HSE06's by our DFT code on r²SCAN's structure, plus the 0.02 eV by which relaxing widened it at the cell's k-point.", "With r²SCAN, VASP also relaxed the states that are stable or nearly so in a larger supercell, of 160 atoms whose images lie 14.2 Å apart, and corrected them likewise. That changed their energies by −0.01 eV at +1 and −0.02 eV at 0. HSE06 wasn't run in that cell, and its energies at those charges are given the same changes.", "As the Fermi level rises through the gap, the defect's charge goes from +1 to 0. (+1/0) lies 4.86 eV above the valence-band top and 0.57 eV below the conduction-band bottom. No negative state was found to be stable in the gap (but no starting structure put a second electron into the first one's distortion).", "Counting from the valence-band top, the study from r²SCAN's energies, in HSE06's gap of 5.41 eV on r²SCAN's structure, has (+1/0) at 4.76 eV. That study's energy at a charge of 0 isn't plain r²SCAN's, whose self-interaction tends to spread a carrier. The trapped electron's energy is taken from its orbital, as calculated in the same structure without that carrier. Not all of that study's levels are settled.", "At a charge of +1, it has 3 Sc at 2.37 to 2.64 Å, 1 Y at 2.55 Å and 4 O at 2.73 to 2.86 Å, where O had 3 Sc at 2.08 to 2.23 Å, 1 Y at 2.24 Å and 4 O at 2.71 to 2.90 Å, and lies 0.3 Å off the site. At a charge of 0, with one unpaired electron and 44% of the atoms' spin on one Sc, it has 3 Sc at 2.38 to 2.64 Å, 1 Y at 2.57 Å and 4 O at 2.76 to 2.88 Å, where O had 3 Sc at 2.08 to 2.23 Å, 1 Y at 2.24 Å and 4 O at 2.71 to 2.90 Å, and lies 0.3 Å off the site.", "The defect's own relaxation in HSE06 gained 0.00 eV at +1 and 0.02 eV at 0. With self-interaction taken out, the study in r²SCAN traps an electron 0.65 eV from the conduction-band bottom, at a charge of 0. Methods can differ by half an eV or more on such a carrier, even on one structure.", "At a charge of 0 the defect can capture a hole from the valence-band top, which frees 4.86 eV. The atoms then move, by 2.4 amu^½ Å in mass-weighted distance, and give 1.17 eV to phonons, so the emission peaks at 3.70 eV. Of that relaxation, 0.25 eV is the correction for the cell's size, mostly for the ions' polarisation beyond it. The motion and its forces are only those within the cell. By the forces that set off that motion, the phonons' mean energy is 59 meV, and so the Huang–Rhys factor is 20. That makes the band 0.62 eV wide at half its height in the cold, and 0.68 eV at 300 K. The two states' parabolas cross 2.9 eV up, which is the classical barrier to capture without light. Any error in HSE06's gap passes into these energies. Stiff modes rule the phonons' mean energy, so the Huang–Rhys factor is a lower bound. In our one test, HSE06 put the emission of C in GaN 0.6 eV too low.", "At a charge of −1 the extra electrons spread widely from each of the search's usual starting structures that settled in PBEsol, whose conduction band lies too low. So four distorted starting structures were relaxed again at a k-point where that band lies 0.56 eV higher. None gave a settled structure with those electrons localised in the gap. A DX centre isn't ruled out.", "HSE06 often makes so wide a gap too narrow, by a few tenths of an eV or, in the widest, by over 2 eV, so levels may lie further from one edge or both than is given, and one just inside the true gap may be missed."]}, "run_times": {"this_property": ["Our DFT code, r²SCAN single point (40 atoms, 3×3×3 k-mesh): 6 s on 16 vCPUs (AMD EPYC).", "Our DFT code, HSE06 single point with band energies (40 atoms, 3×3×3 k-mesh, bands at 4 k-points): 2.9 min on 16 vCPUs (AMD EPYC).", "Our DFT code, r²SCAN single point with band energies (40 atoms, 32 k-points, bands at 4 k-points): 40 s on 4 vCPUs (Intel Xeon Platinum 8259CL).", "Our DFT code, r²SCAN DFPT Γ-point phonons, permittivity and Born charges with their ground state (40 atoms, 3×3×3 k-mesh, further k-points of its own for the field's response): 1.7 min on 16 vCPUs (AMD EPYC).", "pydefect, finite-size charge corrections, 22 runs: 2 to 3 s each on 4 vCPUs, summing to 59 s.", "Its runs, timed or not, include those on the perfect crystal, and the semilocal search for the defect's structures."]}}